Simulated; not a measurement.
{"formula": "Tl(HF)2(AsF6)", "space_group": "C2/m", "property": "refractive index and optical absorption", "method": {"name": "r²SCAN by independent particles, moved to HSE06's gap, without excitons, local fields, phonons or spin–orbit coupling", "program": "dft", "known_error": "In our tests on 54 crystals with direct gaps over 1.2 eV, it missed the refractive index measured below the gap by 3% on average, while Abbe numbers were about a quarter too high, and absorption near the edge was often only half the measured."}, "notes": ["If p, d or f levels of Tl form a band edge, spin–orbit coupling mixes them, which can shrink the spread between polarisations.", "The onsets rest on HSE06's gap, which is too narrow in such halides, and leave out excitons, which lower a real edge and so take back part of that error. In our tests on five, that gap lay from 1.5 eV under the measured edge of absorption to 0.3 above it.", "In our tests on five halides of Tl or Pb, HSE06's gap with the coupling was 0.4 to 1.0 eV narrower than the measured one.", "Coordinates of k are in the reciprocal axes of the conventional cell.", "The remaining notes are on the crystal's structure and ground state.", "Without spin–orbit coupling, the gap in r²SCAN of a halide of Tl or Pb is typically about 10% too narrow."], "caution": "Some of these results are doubtful; see the notes after them.", "values": {"refractive_index_at_long_wavelengths": 1.47, "electronic_permittivity": 2.16, "refractive_index_at_589_nm": 1.48, "refractive_index_at_589_nm_by_polarisation": {"along b": 1.47, "along a": 1.47, "perpendicular to the ab plane": 1.51}, "birefringence_at_long_wavelengths": 0.041, "birefringence_at_589_nm": 0.042, "abbe_number": 55, "onset_of_direct_absorption_at_1_per_μm_eV": 6.78, "onset_above_band_gap_eV": 0.47, "onset_of_direct_absorption_at_10_per_μm_eV": 6.91, "direct_absorption_at_589_nm_per_μm": 0, "efficiency_of_an_ideal_solar_cell_0.5_μm_thick_by_direct_absorption_percent": 0.0}, "structure": {"cell": {"a": 8.645, "b": 5.345, "c": 7.758, "beta": 102.53}, "sites": [["Tl", "2a", 0, 0, 0], ["As", "2c", 0, 0, 0.5], ["H", "4i", 0.2945, 0, 0.7612], ["F", "4i", 0.2077, 0, 0.5524], ["F", "4i", 0.3205, 0, 0.8867], ["F", "8j", 0.0003, 0.2276, 0.3405]], "relaxed_in": "r²SCAN", "starting_structure": "a calculated one from the Alexandria database"}, "ground_state": {"method": "r²SCAN", "program": "dft", "energy_above_hull_meV_per_atom": 28, "magnetic_order": "none"}, "notes_on_the_results": {"notes": ["Every transition is moved up by 0.87 eV, which makes the least direct gap 6.78 eV, as in HSE06. The band gap in HSE06 is 6.31 eV, and without phonons nothing is absorbed between the two.", "The transition across r²SCAN's least direct gap, at the zone-boundary point k = (0, 0, 0.5), is allowed: its Kane energy 2|p|²/m is 2.26 eV, as a mean over polarisations.", "Some polarisation reaches 1 per μm at 6.78 eV, and at 7.02 eV all of them do, a spread of 0.24 eV. The first polarisation lies nearly perpendicular to the ab plane and the last perpendicular to the bc plane, 82° apart.", "Up to 14 eV, the mean ε₂, smoothed by 0.1 eV, has 7 peaks, of which the lowest in energy and the most prominent are 0.97 at 7.1 eV, 1.8 at 7.7 eV, 3.9 at 9.3 eV and 1.7 at 12.6 eV.", "Spin–orbit coupling, which is left out, narrows the least direct gap by 0.06 eV, and may move the onsets by as much."]}, "run_times": {"this_property": ["HSE06 single point with band energies (12 atoms, 30 k-points, bands at 5 k-points): 13 s on 16 vCPUs (Intel Xeon).", "r²SCAN single point with independent-particle optics (12 atoms, 108 k-points, 83 bands, k·p interpolation between the k-points): 55 s on 4 vCPUs (Intel Xeon).", "r²SCAN single point with independent-particle optics (12 atoms, 108 k-points, 1 k-point for the optics, 26 empty bands): 16 s on 4 vCPUs (Intel Xeon).", "Together these used 8.2 vCPU-minutes."]}}